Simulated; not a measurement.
{"formula": "La2Au3ZnIn4", "space_group": "P-4m2", "property": "Mössbauer parameters", "of": {"nucleus": "197Au"}, "method": {"name": "r²SCAN", "program": "our DFT code", "known_error": "Those of linear gold(I) were 11 to 38% too small, and those of square-planar gold(III) up to 1.9 mm/s off, most of all where the measured one is near zero."}, "notes": ["Spin–orbit coupling is left out, which can move the gradients at and beside Au and In. In our tests it moved some heavy elements' by next to nothing, and Bi's in Bi₂Se₃ by over half.", "The line was fitted to shifts from −1.47 to +2.45 mm/s, so one outside that range may be further off."], "caution": "Some of these results are doubtful; see the notes after them.", "structure": {"cell": {"a": 4.557, "c": 11.499}, "sites": [["La", "2g", 0, 0.5, 0.2439], ["Au", "1a", 0, 0, 0], ["Au", "2g", 0, 0.5, 0.6394], ["Zn", "1b", 0.5, 0.5, 0], ["In", "1c", 0.5, 0.5, 0.5], ["In", "1d", 0, 0, 0.5], ["In", "2g", 0, 0.5, 0.8707]], "relaxed_in": "r²SCAN", "starting_structure": "a calculated one from the Alexandria database"}, "values": {"sites": {"Au1": {"isomer_shift_mm_per_s": null, "quadrupole_splitting_mm_per_s": -1.09, "Vzz_1e21_V_per_m2": -10.3, "asymmetry": 0, "Vzz_axis": "along c"}, "Au2": {"isomer_shift_mm_per_s": null, "quadrupole_splitting_mm_per_s": -0.09}}}, "ground_state": {"method": "r²SCAN", "program": "our DFT code", "energy_above_hull_meV_per_atom": 22, "magnetic_order": "none"}, "repeats": [{"of": "a Mössbauer calculation", "report": ["Where the record gives no value, any figure that this repeat has for it isn't a value either.", "Mössbauer parameters of ¹⁹⁷Au, by VASP in r²SCAN, for the crystal at rest and without moments. Every atom is held where it was in our DFT code's calculation of the quadrupole splitting.", "Au1: quadrupole splitting −1.16 mm/s, from Vzz = −11.0 along c and η = 0.", "Au2: quadrupole splitting +0.07 mm/s, from Vzz = +0.68 at right angles to c and η = 0.20 (a coarser mesh of k-points changes it by 0.03 mm/s).", "The isomer shift isn't repeated, since VASP gives no density at a nucleus.", "Vzz is in 10²¹ V/m², and the splitting is for Q = +547 mb.", "Spin–orbit coupling is left out, which can move the gradients at and beside Au and In.", "The number of sites follows from the structure, which the repeat holds, so it isn't checked.", "In our repeats of about 150 crystals, VASP's gradients of over 10²¹ V/m² at Os to Hg differed in size from those of our DFT code by a median 19%, and were the larger four times in five."]}], "notes_on_the_results": {"notes": ["The parameters are for atoms at rest. Velocities are for the γ ray of 77.3 keV. The splitting has the sign of eQVzz, for the ground level's tabulated quadrupole moment Q of +547 mb (Stone, IAEA, INDC(NDS)-0833, 2021). A site's number counts its element's sites in the structure's order.", "At Au1 the isomer shift comes out as +3.05 mm/s.", "At Au2 the isomer shift comes out as +3.93 mm/s.", "At Au2, a coarser mesh of k-points changes the quadrupole splitting by 0.04 mm/s.", "So its gradient, in 10²¹ V/m², isn't given as a value: Vzz = −0.84 at right angles to c and η = 0.23.", "By Löwdin's projections in our DFT code, Au1's d orbitals hold 9.65 electrons, and dxy + dx²−y² − (dxz + dyz)/2 − dz² is +0.03, with z along the axis of Vzz; Au2's d orbitals hold 9.60 electrons, and dxy + dx²−y² − (dxz + dyz)/2 − dz² is 0.00, with z along the axis of Vzz. These counts move charge from anions to cations, so they compare only between sites with like neighbours, and to about 0.03 electron. A positive imbalance makes Vzz more positive, but uneven p orbitals, which aren't counted, often outweigh it.", "The isomer shift is against a source in Pt, from the density at the nucleus by a straight line that is fitted to the measured shifts of 12 sites. It misses those by nearly a fifth of their range, so the shift isn't given as a value."]}, "run_times": {"this_property": ["Our DFT code, r²SCAN single point with electric field gradients (10 atoms, 1,620 k-points): 3.0 min on 4 vCPUs (Intel Xeon).", "Our DFT code, r²SCAN single point with electric field gradients on a coarser k-mesh as a check (10 atoms, 768 k-points): 83 s on 4 vCPUs (Intel Xeon).", "Our DFT code, r²SCAN single point (10 atoms, 384 k-points): 47 s on 4 vCPUs (AMD EPYC).", "Together these used 21 vCPU-minutes."]}}